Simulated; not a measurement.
{"subject": "Diffusion of one Cu adatom on Rh(111) under 1.5% of biaxial tension", "series": ["Adatoms on Rh(111) under 1.5% of biaxial tension, in which the adatom changes", "Cu adatoms on Rh(111), under strain, in which the biaxial strain changes"], "substrate": "The cell has Rh₆₄ and one adatom, in 10.85 × 10.85 Å at 60°, and is 22.1 Å high. It was cut from the fcc crystal (a = 3.780 Å in PBEsol), with close-packed rows along x, and its lowest 32 atoms are held. The clean slab was relaxed in each semilocal method, also from one random shake, which found nothing lower by over 0.02 eV. No other reconstruction was tried, whatever the real face does.", "method": {"PBEsol": "Plane-wave PAW in the DFT code, with a cutoff of 420 eV (the middle of a smooth one), 3 × 3 k-points centred on Γ, Gaussian smearing of 0.15 eV extrapolated to zero, and a dipole correction. Sites and saddles were run without spin, unless a test of each found a lower magnetic state. Each site and saddle is converged to 0.03 eV/Å on DFT's own forces, and each saddle's DFT curvature along its path is negative or nearly zero, unless a doubt says otherwise. Forces had an SCF tolerance of 1e-6 eV an atom, which is looser than the default. Each energy had the default, and the program's search for lower electronic states. In a magnetic slab that search keeps the order of the slab's moments.", "r²SCAN+rVV10": "Converged in the same way at its own lattice constant (+0.2%), with a cutoff of 450 eV. Its points began at PBEsol's, and it had no search of its own for other sites or paths.", "RPBE": "Converged in the same way at its own lattice constant (+1.9%), with a cutoff of 420 eV. Its points began at PBEsol's, and it had no search of its own for other sites or paths.", "search": "The learned potential PET-MAD-S v1.6.0, corrected to this case's 9 PBEsol points, proposed the structures. From 6 unlike places it found 2 sites and traced 1 path between sites, and 4 exchanges with one surface atom, of which DFT followed the lowest if it came within about 0.6 eV of the hops. Every energy here is DFT's, but which sites a saddle joins, and the stability of each point in other directions, rest on that corrected potential. An exchange that DFT didn't follow can still end far below the adatom's lowest site.", "left_out": "The energies have no zero-point or thermal part, and no spin–orbit coupling. The cell is neutral, and the surface has no defects but those named."}, "known_errors": ["No measurement on a strained, capped, alloyed or partly covered metal was compared. Against 87 measured barriers on flat faces, mostly of metals, r²SCAN+rVV10's median error is 26% (0.08 eV), more often too high than too low, which misses our mark of 20%. Between cases that share an adatom or a substrate and differ by over 0.1 eV, it has the right order in 169 of 186 pairs, with a mean error of 47% of the mean difference. The measurements have errors too, and those of different laboratories sometimes differ severalfold. On the 67 that all three have, the median errors are 25% in r²SCAN+rVV10, 26% in PBEsol and 19% in RPBE.", "Against 26 measured adsorption energies of metal atoms, nearly all on metals, r²SCAN+rVV10's median error is 26% (0.53 eV; always guessing the measured median gives 15%), and it binds too strongly in 21. That misses our mark of 10%.", "A harder search from other starts, begun on another potential, was made for 24 random cases of this sort. It changed none of 31 barriers by over 0.03 eV, and 2 more had a value in only one of the searches. Rearranged structures are only met by chance, and it met one over 0.1 eV below the usual search's lowest in 1 of those cases. In one its lowest site was 1.6 eV (20%) higher.", "In 15 random cases on flat metals, two more layers with a finer k-mesh and more vacuum changed barriers by a mean of 0.01 eV (2% of their mean size) and at most 0.03 eV, and adsorption energies by a mean of 0.04 eV (1% or less of their mean size) and at most 0.14 eV. In 1 case the larger cell gave no barrier. In one more the two cells' lowest sites were unlike structures, 2.8 eV apart.", "In 11 random cases on flat metals, a wider cell changed barriers by a mean of 0.01 eV (3% of their mean size) and at most 0.07 eV, and adsorption energies by a mean of 0.04 eV (1% of their mean size) and at most 0.11 eV. In one more the two cells' lowest sites were unlike structures, 1.1 eV apart."], "meanings": "An adsorption energy is from the clean slab and the free atom, and is negative where the atom binds. A barrier for hopping is the highest saddle on the lowest route that was found from the adatom's lowest site to a copy of it, less that site's energy. A structure counts as rearranged, and not as a site, if an atom of the slab has left its place, or if the adatom lies over 2 Å below where it would touch the slab from above (by covalent radii).", "doubts": ["Some of these results are doubtful; see the notes after them."], "energies_eV": {"barrier for hopping, in the easiest direction": {"PBEsol": 0.124, "r²SCAN+rVV10": 0.124, "RPBE": 0.103}, "adsorption energy": {"PBEsol": -3.447, "r²SCAN+rVV10": -3.458, "RPBE": -2.596}}, "agreement_between_methods": ["The barrier for hopping spans 0.021 eV among these 3 methods, or 18% of their mean size.", "The adsorption energy spans 0.862 eV among these 3 methods, or 27% of their mean size.", "They agree on the sign of each energy that more than one of them gives."], "rates_per_second": {"about": "At 25, 100, 250 and 400 °C, for crossing one copy of that saddle from the site that its barrier counts from, by transition-state theory with no tunnelling or recrossing. Every method takes PBEsol's prefactors, which treat the adatom alone, on a held slab, as a quantum harmonic oscillator. The prefactors haven't been checked against measurements, and an error of 0.1 eV in a barrier changes a rate 49-fold at 25 °C and 5.6-fold at 400 °C.", "hopping, in the easiest direction": {"prefactor": "2.0e12, 2.0e12, 2.0e12, 2.0e12 (from vibrations of 2.7, 2.8 and 5.8 THz at the site, and 3.8 and 5.9 THz across the saddle)", "note": "The barrier is under 3 kT from 250 °C in PBEsol, r²SCAN+rVV10 and RPBE. The motion is then no longer by separate hops, and the rate is only a scale.", "PBEsol": "1.6e10, 4.2e10, 1.3e11, 2.4e11", "r²SCAN+rVV10": "1.6e10, 4.2e10, 1.3e11, 2.4e11", "RPBE": "3.6e10, 8.1e10, 2.0e11, 3.4e11", "fastest_over_slowest": "2.3, 1.9, 1.6, 1.4"}}, "routes_in_PBEsol": {"barrier for hopping, in the easiest direction": "Routes of this height span the whole plane. On the corrected potential one of them has 2 moves, of 1.6 and 1.6 Å, and advances by (1.4, 2.4) Å."}, "sites_and_saddles_in_PBEsol": {"lowest site": {"place": "an fcc hollow (above no atom of the second layer)", "nearest_neighbours_A": "3 Rh at 2.47", "height_over_the_clean_slab's_outermost_atom_A": 1.89, "most_displaced_atom_of_the_slab": "Rh, by 0.05 Å", "adatom's_Bader_charge_e": 0.17, "adatom's_Hirshfeld_moment_muB": 0.0, "change_in_the_work_function_eV": -0.35, "atoms_around_the_adatom_A": "Cu 0.00 0.00 0.00; Rh 1.39 -0.80 -1.87; Rh 0.00 1.61 -1.87; Rh -1.40 -0.80 -1.87; Rh 2.71 1.57 -1.87; Rh 0.00 -3.13 -1.87; Rh -2.71 1.57 -1.87"}, "saddle of the hop": {"energy_over_the_lowest_site_eV": 0.124, "place": "a bridge", "nearest_neighbours_A": "2 Rh at 2.39", "height_over_the_clean_slab's_outermost_atom_A": 1.9, "most_displaced_atom_of_the_slab": "Rh, by 0.08 Å", "adatom's_Bader_charge_e": 0.17, "adatom's_Hirshfeld_moment_muB": 0.0, "change_in_the_work_function_eV": -0.35, "adatom's_rough_share_of_the_motion_along_the_path": 0.99, "atoms_around_the_adatom_A": "Cu 0.00 0.00 0.00; Rh -0.74 1.23 -1.91; Rh 0.70 -1.26 -1.91; Rh 1.99 1.15 -1.86; Rh -2.03 -1.17 -1.87; Rh 0.66 3.53 -1.90; Rh 3.39 -1.19 -1.90; Rh -3.42 1.17 -1.90; Rh -0.70 -3.54 -1.90; Rh 0.66 0.38 -4.02"}, "other site 1": {"energy_over_the_lowest_site_eV": 0.023, "place": "an hcp hollow (above an atom of the second layer)", "nearest_neighbours_A": "3 Rh at 2.47", "height_over_the_clean_slab's_outermost_atom_A": 1.88, "most_displaced_atom_of_the_slab": "Rh, by 0.05 Å", "adatom's_Bader_charge_e": 0.17, "adatom's_Hirshfeld_moment_muB": 0.0, "change_in_the_work_function_eV": -0.34, "atoms_around_the_adatom_A": "Cu 0.00 0.00 0.00; Rh -1.40 0.81 -1.87; Rh 0.00 -1.61 -1.87; Rh 1.40 0.81 -1.87; Rh -2.71 -1.57 -1.87; Rh 0.00 3.13 -1.87; Rh 2.72 -1.57 -1.87; Rh 0.00 0.00 -4.00"}}, "clean_surface": {"work_function_eV": {"PBEsol": 5.25, "r²SCAN+rVV10": 5.15, "RPBE": 4.92}, "top_layer's_d_band_centre_from_the_Fermi_level_eV": {"PBEsol": {"Rh": -1.77}}, "largest_Hirshfeld_moment_of_an_atom_muB": {"PBEsol": 0.0, "r²SCAN+rVV10": 0.61, "RPBE": 0.0}}, "free_atom": {"moment_muB": {"PBEsol": 1.0, "r²SCAN+rVV10": 1.0, "RPBE": 1.0}}, "notes_on_the_results": {"doubts": ["The clean slab is magnetic in r²SCAN+rVV10 (up to 0.61 μB on an atom), but not in PBEsol and RPBE. That magnetism may be an error of the functional, which its values then carry."]}, "run_times": ["r²SCAN+rVV10 relaxation of a bulk metal in the DFT code (1 atoms): 9 s on 8 vCPUs (AMD EPYC).", "r²SCAN+rVV10 relaxation of a clean slab (64 atoms): 1,048 s on 16 vCPUs (AMD EPYC).", "PBEsol relaxation of a bulk metal in the DFT code (1 atoms): 8 s on 8 vCPUs (AMD EPYC).", "PBEsol relaxation of a clean slab, 2 runs (64 atoms): 45 to 231 s each on 16 vCPUs (AMD EPYC).", "search for sites and paths on the learned potential PET-MAD-S v1.6.0 (65 atoms): 181 s on 8 vCPUs (AMD EPYC).", "PBEsol single points that steer the search in the DFT code, 2 runs (65 atoms): 41 to 221 s each on 16 vCPUs (Intel Xeon).", "search for sites and paths on the learned potential PET-MAD-S v1.6.0, corrected to the DFT points so far, 3 runs (65 atoms): 76 to 162 s each on 8 vCPUs (AMD EPYC, Intel Xeon).", "PBEsol points that settle a minimum, and its search for lower states, in the DFT code, 2 runs (65 atoms): 451 to 690 s each on 16 vCPUs (Intel Xeon, Intel Xeon 6975P-C).", "PBEsol points that settle a saddle, and its search for lower states, in the DFT code (65 atoms): 489 s on 16 vCPUs (AMD EPYC 9755).", "PBEsol single point of a clean slab, with the search for lower states, in the DFT code (64 atoms): 349 s on 16 vCPUs (AMD EPYC).", "PBEsol states of a free atom in the DFT code (1 atoms): 11 s on 8 vCPUs (AMD EPYC).", "PBEsol single points for the adatom's vibrations in the DFT code, 2 runs (65 atoms): 229 to 243 s each on 16 vCPUs (Intel Xeon).", "r²SCAN+rVV10 single point of a clean slab, with the search for lower states, in the DFT code (64 atoms): 357 s on 16 vCPUs (AMD EPYC).", "r²SCAN+rVV10 states of a free atom in the DFT code (1 atoms): 31 s on 8 vCPUs (AMD EPYC).", "r²SCAN+rVV10 points that settle a minimum, and its search for lower states, in the DFT code, 2 runs (65 atoms): 332 to 602 s each on 16 vCPUs (AMD EPYC, Intel Xeon).", "r²SCAN+rVV10 points that settle a saddle, and its search for lower states, in the DFT code (65 atoms): 407 s on 16 vCPUs (AMD EPYC).", "RPBE relaxation of a bulk metal in the DFT code (1 atoms): 8 s on 8 vCPUs (AMD EPYC).", "RPBE relaxation of a clean slab, 2 runs (64 atoms): 99 to 370 s each on 16 vCPUs (AMD EPYC, Intel Xeon).", "RPBE single point of a clean slab, with the search for lower states, in the DFT code (64 atoms): 243 s on 16 vCPUs (AMD EPYC).", "RPBE states of a free atom in the DFT code (1 atoms): 11 s on 8 vCPUs (AMD EPYC).", "RPBE points that settle a minimum, and its search for lower states, in the DFT code, 2 runs (65 atoms): 234 to 932 s each on 16 vCPUs (AMD EPYC 9755, AMD EPYC 9R45).", "RPBE points that settle a saddle, and its search for lower states, in the DFT code (65 atoms): 315 s on 16 vCPUs (AMD EPYC 9R45)."]}